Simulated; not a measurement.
{"formula": "Cu2CrSe4", "space_group": "I-42m", "property": "piezoelectric response", "method": {"name": "r²SCAN+rVV10, from the Berry phases and stresses of strained cells, the Born charges and the vibrations at Γ, at 0 K, with the response to a field in r²SCAN", "program": "dft", "known_error": "In our tests of r²SCAN on three crystals like wurtzite, d₃₃ was 2 to 20% from the measured one, and a soft crystal's coefficients, or those whose electrons' and atoms' parts largely cancel, can be much further off."}, "notes": ["The coefficients are the independent ones of one domain, in Voigt's notation, with x along a and y in the plane of a and b. e is for a held strain, and d for a free crystal. Both change sign in the inverted crystal.", "The remaining notes are on the crystal's structure and ground state.", "r²SCAN+rVV10 puts Cu's and Ag's filled d levels too high, so such a compound's gap is typically 0.6 to 1.1 eV too narrow, and can close."], "caution": "Some of these results are doubtful; see the notes after them.", "structure": {"cell": {"a": 5.379, "c": 10.548}, "sites": [["Cu", "4c", 0, 0.5, 0], ["Cr", "2a", 0, 0, 0], ["Se", "8i", 0.2344, 0.2344, 0.132]], "relaxed_in": "r²SCAN+rVV10", "starting_structure": "a guess, made by putting other elements into another crystal's structure, and relaxing or resizing it with learned potentials"}, "values": {"largest_longitudinal_e_C_per_m2": 0.05, "largest_longitudinal_d_pC_per_N": 2.5, "largest_shear_d_pC_per_N": 8.0, "size_of_hydrostatic_d_pC_per_N": 0.0, "largest_longitudinal_g_mV_m_per_N": 24.0, "largest_thickness_coupling_k2_percent": 0.0, "largest_shear_thickness_coupling_k2_percent": 0.7, "largest_clamped_film_e31f_C_per_m2": 0.11, "largest_harvesting_figure_GPa": 0.12, "e_C_per_m2": {"e14": -0.1, "e36": 0.07}, "d_pC_per_N": {"d14": -8.0, "d36": 3.0}, "elastic_constants_GPa": {"C11": 93.8, "C12": 19.2, "C13": 14.7, "C33": 34.0, "C44": 12.7, "C66": 21.8}}, "ground_state": {"method": "r²SCAN+rVV10", "program": "dft", "energy_above_hull_meV_per_atom": 144, "magnetic_order": "none"}, "notes_on_the_results": {"notes": ["The longitudinal e is largest in size along (x, y, z) = (0.58, 0.58, 0.58), at −0.05 C/m². Of that, −0.44 comes from the electrons with the atoms held, and +0.39 from the atoms' shifts.", "A plate's most nearly longitudinal thickness vibration has a coupling k² of under 0.1%, however the plate is cut. A shear thickness vibration's k² is up to 0.7%, with the normal along the lattice's [110]. Its motion is along (x, y, z) = (0.00, 0.00, 1.00), with an e of 0.10 C/m² in size and a stiffness at zero field of 12.7 GPa. The static permittivity along that normal is 12.8.", "In a film that its substrate holds in the plane, the transverse coefficient e₃₁,f, which is the charge on its faces for a stretch in the plane, is up to 0.11 C/m² in size, with the film's normal along (x, y, z) = (0.26, 0.79, 0.55). With that normal, e₃₁,f is +0.11 C/m² for a stretch along (x, y, z) = (−0.67, −0.26, 0.69), against −0.06 for one across that. Of the +0.11, +0.55 comes from the electrons with the atoms held, and −0.44 from the atoms' shifts, to which the vibration at 156 cm⁻¹ (60% Se and 37% Cu, by kinetic energy) gives −0.27. The harvesting figure e₃₁,f²/ε is up to 0.12 GPa, with the normal along (x, y, z) = (0.30, 0.68, 0.67), where the film's relative permittivity is 11.4.", "In size, the largest longitudinal d is 2.5 pC/N, along (x, y, z) = (0.58, 0.58, 0.58). The largest voltage coefficient g of a plate with electrodes on its faces, which is d over the free crystal's permittivity, both along its normal, is 24.0 mV m/N, along (x, y, z) = (0.56, 0.56, 0.61). The largest shear coefficient of any cut is 8.0 pC/N in size, with the field along a, and the shear in the plane normal to the field. The crystal isn't polar, so an equal pressure on all sides gives no polarisation.", "The electrons' and the atoms' parts largely cancel, so e and the figures that follow from it are rough."]}, "run_times": {"this_property": ["r²SCAN+rVV10 finite-difference Γ-point phonons with their ground state (7 atoms, 245 k-points): 87 s on 16 vCPUs (Intel Xeon).", "r²SCAN DFPT permittivity and Born charges with their ground state (7 atoms, 245 k-points, further k-points of its own for the field's response): 36 s on 16 vCPUs (AMD EPYC).", "r²SCAN+rVV10 single point with Berry-phase polarisation (7 atoms, 9×9×9 k-mesh): 47 s on 4 vCPUs (Intel Xeon).", "r²SCAN+rVV10 single point with Berry-phase polarisation, 4 runs (7 atoms, 9×9×9 k-mesh): 14 to 29 s each on 16 vCPUs, summing to 84 s.", "Together these used 58 vCPU-minutes."]}}